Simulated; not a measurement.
{"stack_from_the_bottom_up": "Cu(111) | LiAl(110)", "subject": "The electrical resistance and the adhesion of a clean, sharp join of two conductors, as at the floor of a via in a chip's wiring.", "series": ["Sharp joins with Cu(111) (what changes is the other conductor, and with it the match of the lattices)", "Sharp joins with LiAl(110) (what changes is the other conductor, and with it the match of the lattices)"], "method": {"structure": "Plane-wave PAW r²SCAN in our DFT code, at 0 K, with a smooth cutoff centred on 450 eV and no spin–orbit coupling. The slab has 90 atoms and 56 Å², with vacuum beyond it and a dipole correction. Its crystals share one plane lattice, at which each bulk was relaxed along the normal. Each lead's outer planes keep that bulk's spacing, and the upper ones move as one block. The rest was relaxed with 14 k-points in the plane and 0.2 eV of Gaussian smearing, without spin.", "search": "The learned potentials PET-MAD-XS and PET-MAD proposed forms, in 360 relaxations and short anneals. Those varied each crystal's translation and twin, and the number of each lead's atoms at its face (by whole formula units), which come from or go to its bulk. 2 of 2 independent searches ended within 0.01 J/m² of PET-MAD's lowest. r²SCAN relaxed 5 forms, and the lowest that kept both leads' crystals whole is given. The faces, their terminations and orientation, and the repeat were chosen, and not searched. The interfaces were kept sharp, so mixing and reaction weren't tried.", "resistance": "Landauer transmission at zero bias between two semi-infinite perfect crystals, from plane-wave PAW DFT in our DFT code, in r²SCAN, PBEsol and LAK (the meta-GGA of Lebeda, Aschebrock and Kümmel), all on one structure. The junction's potential comes from a slab of 180 atoms, with about 15 Å or more of each crystal, k-points that span 57 Å or more, Fermi–Dirac occupations at 300 K and no search for lower electronic states. Each crystal's potential comes from a bulk run of its own. The plane waves fade out smoothly around 450 eV in r²SCAN, 360 eV in PBEsol and 570 eV in LAK. The conductance per area, G, is averaged over the electrons' energies at 300 K, with the atoms at rest, and is summed over 1,367 inequivalent k-points in r²SCAN, which the program refined. With G₁ and G₂ the perfect crystals' ballistic conductances, the specific resistance is 1/G − (1/G₁ + 1/G₂)/2, a formula that takes the arriving electrons' directions to be randomised. 1 fΩ m² is 10⁻¹⁵ Ω m².", "adhesion": "The work of adhesion parts two materials. A bare lead is left with a perfect, pure face, for which any atoms come from or go to its bulk. Each half keeps the stack's plane lattice, and was shaken and relaxed by r²SCAN, with no search for reconstructions. The energies are single points with 32 k-points and 0.15 eV of smearing, extrapolated to none, each with a search for lower electronic states, which tries other magnetic orders in r²SCAN only. PBEsol and RPBE use r²SCAN's structures, scaled evenly to their own mean volume of the two leads."}, "checks_and_errors": {"resistance": "This method missed its lab check. On sharp joins of 27 pairs of elemental metals, the main method differed from the resistances measured in cold, mostly sputtered multilayers by a factor of 1.8 on average, with 16 too high, and several off by over threefold. A magnet counted by a quarter of the sum of its two spins' resistances. Without the 4 pairs that mix most in those samples the mean factor was 1.6. Where two pairs' measurements differ by over 75%, it ordered them rightly 83% of the time. Through a layer of h-BN it was many orders of magnitude under the one measurement, whose transferred sheet may not have been in clean contact. We found no usable measurement for a conducting liner, a residue or a compound's join. As a second code, SIESTA with TBtrans repeated 88 of our smaller junctions in PBEsol, on the same structures and by the same formula. Of those, 53 had a liner or residue, and 81 were drawn at random. It gave no result on 2 more. It hadn't finished 2 more. Our DFT code's whole resistance differed from SIESTA's by a median 1.9%, and by at most 17%.", "adhesion": "Works of adhesion missed our lab check, on 12 similar pairs, nearly all with Cu. Clean cells at 0 K differed from the measurements, most of which were made hot, by 99% of their size on average (10 too high).", "our_tests_of_these_stacks": "In 12 stacks, longer leads with refined k-points moved the resistance by under 4%, but by 9% through graphene. In eight, denser k-points moved the work by under 1%. Relaxing 4 Å more of each lead moved the work by up to 3%, and the resistance by up to 4% in six joins and by 5, 9 and 21% through three crystalline films. In 12 joins drawn at random, a search of twice the effort from another seed found a form over 0.01 J/m² lower once, by 0.02 J/m². Another orientation can change both values far more. ", "limits": "A real join is often rough, mixed or contaminated. A small repeat has no widely spaced misfit dislocations, and fixes the crystals' orientation and strain."}, "layers_in_r²SCAN": {"lower Cu": {"crystal": "fcc", "surface_cells": 10, "principal_strains_in_the_plane_percent": [1.2, 0.2], "strain_along_the_normal_percent": -0.5}, "upper LiAl": {"crystal": "B32", "surface_cells": 2, "principal_strains_in_the_plane_percent": [-0.2, -1.2], "strain_along_the_normal_percent": 0.0, "least_angle_between_its_closest_rows_and_those_of_the_crystal_below_deg": 6}, "atoms_added_to_the_lower_and_the_upper_lead's_perfect_face": [0, 0]}, "resistance": {"by_method": {"r²SCAN": {"specific_resistance_fOhm_m2": 10.7, "conductance_per_fOhm_m2": 0.07234, "perfect_crystal's_ballistic_conductance_per_fOhm_m2": {"lower Cu": 1.11, "upper LiAl": 0.19}, "percent_of_channels_reflected": {"lower Cu": 93.5, "upper LiAl": 62.0}, "percent_that_must_reflect_for_want_of_a_channel_at_the_same_wavevector_of_this_cell": {"lower Cu": 83.0, "upper LiAl": 0.0}, "program's_estimate_of_the_k_sum's_error_in_the_conductance_percent": 0.9}, "PBEsol": {"specific_resistance_fOhm_m2": 7.15, "conductance_per_fOhm_m2": 0.1046, "perfect_crystal's_ballistic_conductance_per_fOhm_m2": {"lower Cu": 1.11, "upper LiAl": 0.255}, "percent_of_channels_reflected": {"lower Cu": 90.6, "upper LiAl": 59.0}, "percent_that_must_reflect_for_want_of_a_channel_at_the_same_wavevector_of_this_cell": {"lower Cu": 77.0, "upper LiAl": 0.0}, "program's_estimate_of_the_k_sum's_error_in_the_conductance_percent": 0.9}, "LAK": {"specific_resistance_fOhm_m2": 14.3, "conductance_per_fOhm_m2": 0.05555, "perfect_crystal's_ballistic_conductance_per_fOhm_m2": {"lower Cu": 1.11, "upper LiAl": 0.152}, "percent_of_channels_reflected": {"lower Cu": 95.0, "upper LiAl": 63.4}, "percent_that_must_reflect_for_want_of_a_channel_at_the_same_wavevector_of_this_cell": {"lower Cu": 86.0, "upper LiAl": 0.0}, "program's_estimate_of_the_k_sum's_error_in_the_conductance_percent": 0.9}}, "range_across_methods_as_percent_of_their_mean": 66.3, "what_it_adds_to_a_via_of_10_by_10_nm_in_r²SCAN_ohm": 107, "specific_resistance_if_the_join_scattered_every_electron_at_random_from_r²SCAN's_leads_fOhm_m2": 3.08}, "adhesion": {"lower Cu | upper LiAl": {"work_of_adhesion_J_m2": {"r²SCAN": 2.31, "PBEsol": 2.46, "RPBE": 1.8}, "work_functions_of_the_parted_faces_in_r²SCAN_eV": {"lower half": 4.82, "upper half": 4.1}}}, "bonds_and_charges_in_r²SCAN": {"lower Cu | upper LiAl": {"spacing_of_the_two_first_layers_A": 2.11, "their_ranges_of_heights_A": [0.1, 0.05], "pairs_of_the_two_materials": {"Cu-Li": {"shortest_A": 2.53, "within_3.12_A": {"per_nm2": 24.9, "mean_A": 2.72}}, "Cu-Al": {"shortest_A": 2.47, "within_3.04_A": {"per_nm2": 21.4, "mean_A": 2.56}}}, "atoms_at_the_interface": {"lower Cu": {"Cu": {"atoms": 10, "mean_bader_charge_e": -0.33}}, "upper LiAl": {"Li": {"atoms": 4, "mean_bader_charge_e": 0.85}, "Al": {"atoms": 4, "mean_bader_charge_e": 0.02}}}}, "the leads' deeper relaxed planes": {"lower Cu": {"Cu": {"atoms": 20, "mean_bader_charge_e": 0.0}}, "upper LiAl": {"Li": {"atoms": 8, "mean_bader_charge_e": 0.84}, "Al": {"atoms": 8, "mean_bader_charge_e": -0.86}}}, "net_bader_charge_e_per_nm2": {"lower Cu": -6.0, "upper LiAl": 6.0}}, "notes": ["In r²SCAN and LAK: a crystal has few channels. "], "structure": {"about": "The relaxed slab. Its first 20 atoms and its next 16 are perfect crystal, which the lower and the upper lead continue.", "cell_A": [[4.4324, 0.0, 0.0], [0.0, 12.6646, 0.0], [0.0, 0.0, 33.0]], "atoms_A": [["Cu", 3.004, 5.066, 8.554], ["Cu", 0.788, 6.332, 8.554], ["Cu", 3.004, 7.599, 8.554], ["Cu", 0.788, 8.865, 8.554], ["Cu", 3.004, 10.132, 8.554], ["Cu", 0.788, 11.398, 8.554], ["Cu", 3.004, 0.0, 8.554], ["Cu", 0.788, 1.266, 8.554], ["Cu", 3.004, 2.533, 8.554], ["Cu", 0.788, 3.799, 8.554], ["Cu", 3.756, 6.332, 6.5], ["Cu", 1.539, 7.599, 6.5], ["Cu", 3.756, 8.865, 6.5], ["Cu", 1.539, 10.132, 6.5], ["Cu", 3.756, 11.398, 6.5], ["Cu", 1.539, 0.0, 6.5], ["Cu", 3.756, 1.266, 6.5], ["Cu", 1.539, 2.533, 6.5], ["Cu", 3.756, 3.799, 6.5], ["Cu", 1.539, 5.066, 6.5], ["Li", 1.86, 3.938, 23.589], ["Li", 1.86, 10.271, 23.589], ["Li", 4.077, 2.36, 23.589], ["Li", 4.077, 8.692, 23.589], ["Al", 1.86, 0.774, 23.589], ["Al", 1.86, 7.106, 23.589], ["Al", 4.077, 5.524, 23.589], ["Al", 4.077, 11.856, 23.589], ["Li", 4.077, 0.772, 25.832], ["Li", 4.077, 7.105, 25.832], ["Li", 1.86, 11.858, 25.832], ["Li", 1.86, 5.526, 25.832], ["Al", 4.077, 10.273, 25.832], ["Al", 4.077, 3.94, 25.832], ["Al", 1.86, 2.358, 25.832], ["Al", 1.86, 8.69, 25.832], ["Cu", 0.875, 1.256, 14.715], ["Cu", 3.139, 2.52, 14.757], ["Cu", 0.928, 3.815, 14.763], ["Cu", 3.104, 5.078, 14.72], ["Cu", 0.763, 6.331, 14.659], ["Cu", 2.857, 7.581, 14.699], ["Cu", 0.603, 8.848, 14.74], ["Cu", 2.816, 10.151, 14.74], ["Cu", 0.63, 11.418, 14.704], ["Cu", 2.964, 0.006, 14.661], ["Cu", 1.568, 2.539, 12.673], ["Cu", 3.786, 3.796, 12.674], ["Cu", 1.556, 5.068, 12.666], ["Cu", 3.716, 6.357, 12.64], ["Cu", 1.463, 7.621, 12.627], ["Cu", 3.671, 8.873, 12.655], ["Cu", 1.454, 10.127, 12.656], ["Cu", 3.676, 11.38, 12.629], ["Cu", 1.494, 12.641, 12.64], ["Cu", 3.768, 1.265, 12.664], ["Cu", 2.272, 3.798, 10.607], ["Cu", 0.048, 5.066, 10.615], ["Cu", 2.251, 6.336, 10.599], ["Cu", 0.026, 7.604, 10.584], ["Cu", 2.244, 8.867, 10.594], ["Cu", 0.028, 10.128, 10.595], ["Cu", 2.243, 11.39, 10.584], ["Cu", 0.034, -0.007, 10.598], ["Cu", 2.263, 1.262, 10.615], ["Cu", 0.056, 2.53, 10.607], ["Li", 4.046, 0.768, 16.85], ["Li", 4.119, 7.1, 16.844], ["Li", 1.908, 11.857, 16.846], ["Li", 1.822, 5.528, 16.851], ["Al", 4.175, 10.26, 16.804], ["Al", 3.988, 3.927, 16.818], ["Al", 1.776, 2.37, 16.816], ["Al", 1.958, 8.702, 16.804], ["Li", 1.865, 10.249, 19.065], ["Li", 1.856, 3.92, 19.07], ["Li", 4.083, 8.711, 19.065], ["Li", 4.074, 2.377, 19.07], ["Al", 1.87, 7.119, 19.069], ["Al", 1.855, 0.784, 19.068], ["Al", 4.086, 11.841, 19.067], ["Al", 4.069, 5.514, 19.069], ["Li", 4.072, 7.102, 21.314], ["Li", 4.081, 0.768, 21.314], ["Li", 1.867, 5.529, 21.314], ["Li", 1.858, 11.86, 21.313], ["Al", 4.085, 3.945, 21.328], ["Al", 4.073, 10.276, 21.327], ["Al", 1.854, 8.686, 21.327], ["Al", 1.866, 2.353, 21.327]]}, "run_times": ["r²SCAN relaxation of a bulk crystal, in our DFT code (1 atoms): 5 s on 8 vCPUs (AMD EPYC).", "r²SCAN relaxation of a bulk crystal, in our DFT code (4 atoms): 10 s on 16 vCPUs (AMD EPYC).", "r²SCAN relaxation of the bulk crystals on their common plane lattice, in our DFT code (4 atoms): 46 s on 16 vCPUs (AMD EPYC).", "search for the stack's forms with the learned potentials PET-MAD-XS and PET-MAD, 2 runs (90 atoms): 271 to 410 s each on 16 vCPUs (AMD EPYC, Intel Xeon).", "r²SCAN relaxation of the stack, in our DFT code, 5 runs (89 to 90 atoms): 397 to 1,128 s each on 16 vCPUs (Intel Xeon).", "r²SCAN single point of a strained bulk crystal, in our DFT code (1 atoms): 28 s on 16 vCPUs (AMD EPYC).", "r²SCAN single point, in our DFT code, 3 runs (40 to 90 atoms): 88 to 1,729 s each on 16 vCPUs (AMD EPYC, Intel Xeon).", "r²SCAN relaxation of one of the parted halves, in our DFT code, 2 runs (40 to 50 atoms): 47 to 66 s each on 16 vCPUs (AMD EPYC, Intel Xeon).", "PBEsol relaxation of a bulk crystal, in our DFT code (1 atoms): 5 s on 8 vCPUs (AMD EPYC).", "PBEsol relaxation of a bulk crystal, in our DFT code (4 atoms): 23 s on 16 vCPUs (Intel Xeon).", "PBEsol single point, in our DFT code, 3 runs (40 to 90 atoms): 42 to 886 s each on 16 vCPUs (AMD EPYC, Intel Xeon).", "RPBE relaxation of a bulk crystal, in our DFT code (1 atoms): 5 s on 8 vCPUs (AMD EPYC).", "RPBE relaxation of a bulk crystal, in our DFT code (4 atoms): 20 s on 16 vCPUs (Intel Xeon).", "RPBE single point, in our DFT code, 3 runs (40 to 90 atoms): 54 to 317 s each on 16 vCPUs (AMD EPYC).", "r²SCAN transmission in our DFT code, 2 runs (180 atoms): 2,688 to 5,760 s each on 32 vCPUs (AMD EPYC, Intel Xeon).", "PBEsol transmission in our DFT code, 2 runs (180 atoms): 704 to 9,185 s each on 32 vCPUs (AMD EPYC, Intel Xeon).", "LAK transmission in our DFT code, in which at least one calculation stopped for want of memory (180 atoms): 1,007 s on 32 vCPUs (AMD EPYC 9755).", "LAK transmission in our DFT code (180 atoms): 1,873 s on 32 vCPUs (Intel Xeon).", "LAK transmission in our DFT code (180 atoms): 1,044 s on one H100."]}